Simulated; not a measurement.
{"material": "amorphous SiO₂/largely crystalline HfO₂ with an oxide layer of 50% Po and 50% Ti", "family": "dipole layers between amorphous silica and largely crystalline hafnia", "design": {"dopant": "Po", "codopant": "Ti", "share": 50}, "added_cations_1e14_per_cm2": {"Po": 3.63, "Ti": 3.63}, "method": "Learned potentials made this structure. NEP89 quenched the two films, and PET-MAD relaxed them, and then, with every mass set to 25 u, melted the middle of the stack at 5000 K, held it at 3200 K for 4.5 ps, cooled it to 1400 K in 9 ps and then to 100 K, and relaxed it. r²SCAN at 500 eV (PAW, Γ point, dipole correction) then relaxed it for up to 12 steps, towards 0.12 eV/Å. Atoms tagged 0 stayed where the potentials put them, and those tagged 2 moved as one body. The undoped stacks' and crystalline oxides' values were calculated beforehand in the DFT code, with the same PAW files. A threshold shift is the vacuum step of a blank, which is the same stack with a layer of HfO₂, less this stack's.", "check_against_measurements": "This method missed its check: for six elements, differences between mean shifts were 0.32 V off, where 0.25 was allowed and predicting no change gives 0.44. That supports a large change's direction, and not its size. The other quantities are unchecked. No measured shift was compared for Po. Measured with Ti alone, in other stacks: about +0.25 V for 1 nm of its oxide (Maeng et al., Applied Physics Letters 96, 082905, 2010).", "limits": "There is no silicon channel, gate metal or fixed charge, and the layer was put at the interface by hand. The potentials have no explicit long-range electrostatics. PET-MAD's energies favour large dipoles more than r²SCAN's do, so it probably exaggerates differences between layers. The slab's free faces can set its gap. The melt's height is fixed by an assumed volume for each oxide, which the added thickness mostly repeats.", "note": "This is one small glass. Its step scatters from glass to glass by 0.6 to 1.2 V, depending on the layer, so only the mean of many is a prediction. A state's shares are as the DFT code divides it among the atoms, and another division would give other shares.", "zero_of_the_shifts": "The blank only adds HfO₂ to HfO₂, which should shift nothing, yet its vacuum step lies 0.26 ± 0.05 V from that of the stack with no layer, for an unknown cause. So the zero of these shifts is unsure by about that much, and those from the blank were mostly more negative than the measured ones.", "threshold_shift_of_all_cells_V": {"mean": -0.823, "standard_error": 0.069, "cells": 125, "mean_from_the_stack_with_no_layer": -0.55}, "r2SCAN": {"vacuum_step_hafnia_less_silica_eV": 1.069, "slab_gap_eV": 1.946, "highest_filled_state_shares": {"O": 0.95, "Si": 0.0, "Hf": 0.05, "Po": 0.0, "Ti": 0.0}, "lowest_empty_state_shares": {"O": 0.38, "Si": 0.01, "Hf": 0.03, "Po": 0.41, "Ti": 0.18}, "threshold_shift_V": -1.523, "largest_force_left_eV_per_angstrom": 0.402, "dopants": {"Po": {"effective_coordination_number": 3.32, "oxygen_bond_angstrom": 2.045, "share_of_its_oxygens_on_Si": 0.43, "share_of_its_oxygens_on_Hf": 0.43}, "Ti": {"effective_coordination_number": 4.3, "oxygen_bond_angstrom": 1.859, "share_of_its_oxygens_on_Si": 0.22, "share_of_its_oxygens_on_Hf": 0.67}}, "Si_O_Si_bridges": 41, "oxygens_on_one_Si": 14, "O_O_bonds": 0}, "structure_from_the_learned_potentials": {"cell_angstrom": [10.5, 10.5, 30.0], "elements": "O O Si Si Si O O O Si O O Si O O Si O Si O Si Si O O O O O Si O Si O O O O Si O Si Si O O Si O O O O Si O O O O O O Si O O Si O O O O O O Si O Si O Si Si O O O Si Si O O O O O O O Hf O O Hf O Hf O Hf Hf O Hf O Hf Hf O O Hf O O O Hf O O O O O O Hf O O Hf O O Hf O O Hf O Hf O Hf O Hf Hf Hf O Hf O Hf O O O Hf O O O O O O O O O Hf O O Hf Po O O O Po O O O O O Ti Po O O O O Ti O Po O Ti O Ti O", "tags": "111000111001100110111010000111100000001000100111101011110011111010111000221111211121221112211211222122211221112111112111122122111212121122111112111111111111111111111111", "positions_angstrom": [[5.159, 10.456, 13.395], [9.287, 10.299, 11.376], [0.228, 6.27, 11.051], [5.177, 0.056, 7.143], [10.236, 8.836, 7.529], [8.065, 0.122, 8.842], [5.064, 2.605, 12.814], [10.262, 1.24, 9.355], [5.323, 9.564, 16.107], [1.141, 4.42, 7.923], [4.697, 5.555, 5.962], [0.249, 3.406, 11.665], [7.424, 3.91, 12.775], [2.021, 5.082, 5.558], [1.091, 3.98, 6.356], [1.124, 6.44, 9.673], [4.251, 9.13, 13.571], [6.965, 6.523, 7.106], [9.377, 10.46, 9.79], [4.842, 4.927, 9.752], [10.122, 4.762, 11.022], [5.476, 10.496, 8.706], [7.942, 6.552, 9.495], [4.266, 1.364, 6.744], [8.49, 2.088, 7.113], [3.159, 6.142, 6.088], [2.283, 10.496, 5.772], [6.033, 10.071, 10.173], [2.453, 5.28, 14.6], [1.286, 2.709, 10.596], [4.976, 6.41, 10.49], [9.384, 10.019, 6.733], [2.674, 8.983, 6.286], [4.204, 9.258, 6.864], [2.622, 1.268, 6.756], [8.585, 3.684, 6.77], [8.774, 4.814, 7.95], [2.877, 6.382, 7.676], [1.33, 1.353, 9.69], [6.706, 0.15, 6.537], [2.934, 7.616, 5.404], [1.292, 8.655, 7.118], [9.373, 10.374, 14.289], [8.154, 0.487, 7.264], [1.854, 2.555, 6.178], [7.086, 8.778, 10.362], [3.224, 4.705, 9.604], [4.098, 5.385, 16.785], [5.647, 3.905, 10.693], [9.471, 7.399, 7.336], [5.871, 3.859, 12.305], [7.084, 4.106, 6.179], [7.092, 6.878, 12.047], [8.419, 2.889, 13.566], [6.674, 0.661, 11.156], [5.195, 5.252, 12.865], [10.009, 3.853, 5.923], [5.543, 4.683, 8.326], [5.176, 0.694, 16.005], [9.54, 7.388, 11.23], [7.942, 7.449, 10.798], [5.239, 3.374, 15.381], [1.236, 5.365, 13.586], [2.164, 1.002, 8.316], [5.487, 6.601, 12.051], [2.068, 5.464, 8.739], [2.232, 9.911, 18.917], [4.566, 9.579, 10.788], [6.509, 1.61, 19.007], [8.352, 6.4, 7.968], [6.032, 5.204, 6.852], [10.206, 9.215, 9.11], [9.372, 3.287, 22.951], [1.866, 10.148, 22.332], [10.164, 1.805, 21.258], [4.686, 1.336, 21.025], [1.211, 2.862, 15.703], [0.194, 8.654, 20.428], [3.308, 8.548, 22.781], [1.855, 0.249, 10.772], [10.234, 9.329, 17.591], [10.089, 3.036, 17.067], [9.95, 8.631, 24.596], [5.87, 3.69, 21.609], [1.896, 1.553, 24.257], [3.077, 1.511, 22.594], [6.022, 4.928, 16.432], [5.041, 5.661, 21.753], [3.243, 5.003, 18.77], [4.126, 3.33, 22.747], [8.683, 1.368, 22.746], [0.654, 0.138, 20.676], [8.868, 1.337, 16.838], [6.807, 4.704, 23.492], [5.938, 10.311, 21.676], [10.31, 5.742, 14.197], [9.762, 6.981, 22.71], [7.209, 7.694, 24.522], [5.934, 6.568, 23.57], [2.187, 6.831, 18.689], [9.877, 10.122, 22.456], [1.501, 3.503, 22.458], [1.977, 8.599, 24.411], [6.93, 1.97, 21.966], [1.241, 4.122, 18.583], [0.623, 6.874, 24.171], [1.72, 6.763, 22.472], [2.138, 1.708, 20.666], [8.899, 8.578, 19.302], [2.394, 5.022, 20.69], [1.889, 4.978, 24.48], [3.643, 8.331, 18.986], [7.538, 4.582, 20.852], [9.478, 4.995, 17.064], [0.757, 3.387, 20.421], [7.378, 1.576, 13.769], [8.716, 5.191, 22.712], [9.235, 3.053, 18.936], [8.705, 9.633, 16.138], [3.236, 1.962, 14.508], [1.018, 6.784, 20.378], [3.02, 5.124, 22.772], [0.508, 3.336, 24.152], [4.784, 9.022, 17.494], [8.379, 8.491, 23.117], [9.892, 1.371, 24.439], [3.219, 3.778, 15.726], [10.123, 5.026, 20.922], [7.481, 6.986, 19.146], [7.376, 10.284, 23.115], [6.088, 7.292, 20.544], [9.913, 5.162, 24.492], [9.277, 0.179, 19.703], [5.393, 8.339, 22.334], [7.425, 6.815, 22.136], [2.894, 8.118, 20.89], [3.938, 6.714, 23.832], [4.304, 10.472, 23.019], [5.228, 9.164, 20.048], [9.156, 7.716, 15.877], [8.57, 5.127, 19.142], [7.647, 8.959, 20.937], [1.602, 10.442, 15.694], [0.684, 10.221, 24.045], [1.256, 1.326, 14.321], [4.682, 6.55, 19.238], [4.231, 8.79, 15.11], [0.732, 1.496, 18.072], [7.769, 10.242, 12.865], [4.679, 3.634, 19.777], [1.34, 6.401, 12.253], [9.056, 3.32, 14.954], [1.217, 3.855, 12.888], [6.818, 9.282, 15.497], [5.113, 1.63, 14.364], [4.44, 1.728, 18.995], [4.67, 7.818, 12.7], [9.89, 6.743, 19.123], [6.984, 4.503, 17.991], [9.582, 2.515, 12.392], [9.072, 5.988, 15.544], [7.736, 9.796, 17.98], [2.702, 8.931, 10.972], [7.279, 5.844, 15.268], [1.174, 10.398, 17.526], [2.727, 9.424, 12.952], [8.19, 1.078, 18.554], [3.39, 3.148, 17.612]]}, "structure_after_r2SCAN": {"cell_angstrom": [10.5, 10.5, 30.0], "elements": "O O Si Si Si O O O Si O O Si O O Si O Si O Si Si O O O O O Si O Si O O O O Si O Si Si O O Si O O O O Si O O O O O O Si O O Si O O O O O O Si O Si O Si Si O O O Si Si O O O O O O O Hf O O Hf O Hf O Hf Hf O Hf O Hf Hf O O Hf O O O Hf O O O O O O Hf O O Hf O O Hf O O Hf O Hf O Hf O Hf Hf Hf O Hf O Hf O O O Hf O O O O O O O O O Hf O O Hf Po O O O Po O O O O O Ti Po O O O O Ti O Po O Ti O Ti O", "tags": "111000111001100110111010000111100000001000100111101011110011111010111000221111211121221112211211222122211221112111112111122122111212121122111112111111111111111111111111", "positions_angstrom": [[5.19, 10.312, 13.458], [9.23, 10.197, 11.392], [0.268, 6.227, 11.079], [5.177, 0.056, 7.143], [10.236, 8.836, 7.529], [8.065, 0.122, 8.842], [5.114, 2.433, 12.87], [10.28, 1.215, 9.433], [5.325, 9.393, 16.189], [1.141, 4.42, 7.923], [4.697, 5.555, 5.962], [0.342, 3.358, 11.616], [7.439, 3.76, 12.471], [2.021, 5.082, 5.558], [1.091, 3.98, 6.356], [1.162, 6.446, 9.695], [4.293, 8.983, 13.634], [6.965, 6.523, 7.106], [9.362, 10.44, 9.818], [4.816, 4.846, 9.751], [10.202, 4.715, 10.981], [5.476, 10.496, 8.706], [7.976, 6.507, 9.501], [4.266, 1.364, 6.744], [8.49, 2.088, 7.113], [3.159, 6.142, 6.088], [2.283, 10.496, 5.772], [6.013, 9.986, 10.168], [2.498, 5.136, 14.638], [1.406, 2.684, 10.563], [5.028, 6.295, 10.507], [9.384, 10.019, 6.733], [2.674, 8.983, 6.286], [4.204, 9.258, 6.864], [2.622, 1.268, 6.756], [8.585, 3.684, 6.77], [8.774, 4.814, 7.95], [2.877, 6.382, 7.676], [1.365, 1.302, 9.714], [6.706, 0.15, 6.537], [2.934, 7.616, 5.404], [1.292, 8.655, 7.118], [9.378, 10.139, 14.364], [8.154, 0.487, 7.264], [1.854, 2.555, 6.178], [7.096, 8.705, 10.304], [3.203, 4.683, 9.581], [4.139, 5.227, 16.866], [5.473, 3.699, 10.65], [9.471, 7.399, 7.336], [5.841, 3.68, 12.236], [7.084, 4.106, 6.179], [7.123, 6.841, 12.053], [8.477, 2.841, 13.325], [6.613, 0.532, 11.199], [5.25, 5.1, 12.828], [10.009, 3.853, 5.923], [5.543, 4.683, 8.326], [5.079, 0.511, 16.036], [9.571, 7.335, 11.236], [7.97, 7.414, 10.801], [5.163, 3.165, 15.473], [1.275, 5.286, 13.633], [2.164, 1.002, 8.316], [5.532, 6.482, 12.069], [2.068, 5.464, 8.739], [2.321, 9.595, 19.028], [4.548, 9.355, 10.662], [6.53, 1.302, 18.973], [8.352, 6.4, 7.968], [6.032, 5.204, 6.852], [10.206, 9.215, 9.11], [9.421, 3.003, 23.114], [1.915, 9.863, 22.495], [10.207, 1.518, 21.428], [4.718, 0.966, 21.108], [1.177, 2.74, 15.927], [0.242, 8.383, 20.561], [3.358, 8.264, 22.943], [1.889, 0.165, 10.763], [10.321, 9.022, 17.716], [10.339, 2.844, 17.569], [10.0, 8.347, 24.758], [5.95, 3.432, 21.841], [1.946, 1.268, 24.42], [3.127, 1.227, 22.757], [6.042, 4.699, 16.533], [5.075, 5.39, 21.915], [3.408, 4.79, 18.988], [4.175, 3.045, 22.91], [8.733, 1.084, 22.909], [0.691, -0.134, 20.823], [9.114, 1.063, 16.979], [6.857, 4.419, 23.654], [5.992, 10.0, 21.84], [10.396, 5.733, 14.282], [9.812, 6.697, 22.872], [7.259, 7.41, 24.685], [5.983, 6.283, 23.733], [2.257, 6.522, 18.852], [9.926, 9.838, 22.618], [1.551, 3.219, 22.62], [2.027, 8.315, 24.574], [6.968, 1.675, 22.084], [1.135, 3.777, 18.78], [0.672, 6.59, 24.333], [1.769, 6.479, 22.635], [2.198, 1.434, 20.861], [8.933, 8.306, 19.448], [2.444, 4.725, 20.819], [1.938, 4.694, 24.643], [3.718, 8.065, 19.13], [7.559, 4.338, 21.0], [9.487, 4.668, 17.175], [0.799, 3.084, 20.691], [7.548, 1.5, 13.664], [8.766, 4.907, 22.874], [9.114, 2.727, 19.152], [8.765, 9.326, 16.252], [3.078, 1.86, 14.524], [1.06, 6.509, 20.537], [3.07, 4.84, 22.934], [0.558, 3.052, 24.314], [4.786, 8.867, 17.587], [8.428, 8.206, 23.28], [9.942, 1.086, 24.602], [3.19, 3.667, 15.877], [10.16, 4.744, 21.097], [7.52, 6.725, 19.308], [7.426, 10.0, 23.278], [6.145, 6.995, 20.73], [9.962, 4.877, 24.655], [9.266, -0.102, 19.872], [5.443, 8.055, 22.496], [7.472, 6.532, 22.307], [2.96, 7.83, 21.029], [3.988, 6.43, 23.995], [4.354, 10.188, 23.181], [5.294, 8.842, 20.176], [9.083, 7.375, 16.06], [8.549, 4.891, 19.29], [7.681, 8.666, 21.095], [1.524, 10.399, 15.833], [0.734, 9.936, 24.208], [1.01, 1.279, 14.546], [4.775, 6.26, 19.356], [4.27, 8.592, 15.164], [0.795, 1.135, 18.552], [7.769, 10.151, 12.937], [4.778, 3.36, 19.98], [1.375, 6.335, 12.286], [9.134, 3.374, 14.647], [1.224, 3.792, 12.902], [6.837, 9.16, 15.595], [4.885, 1.505, 14.453], [4.518, 1.495, 19.176], [4.694, 7.689, 12.718], [9.935, 6.452, 19.269], [6.963, 4.306, 18.114], [9.657, 2.41, 12.191], [9.1, 5.635, 15.623], [7.834, 9.49, 18.059], [2.703, 8.866, 11.056], [7.305, 5.506, 15.305], [1.217, 10.135, 17.7], [2.785, 9.335, 13.001], [8.281, 0.832, 18.653], [3.391, 3.027, 17.772]]}, "run_times": ["melt and quench of 2 cells with the learned potential PET-MAD, 64 runs (168 atoms): 2,137 to 4,847 s each on 4 vCPUs (AMD EPYC, Intel Xeon).", "r²SCAN relaxation, 127 runs (168 atoms): 443 to 2,405 s each on 16 vCPUs (AMD EPYC, Intel Xeon).", "HSE06 single point, 4 runs (168 atoms): 873 to 1,854 s each on 16 vCPUs (AMD EPYC, Intel Xeon)."]}